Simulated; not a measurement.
{"material": "amorphous SiO₂/largely crystalline HfO₂ with an oxide layer of 75% Ge and 25% Pr", "family": "dipole layers between amorphous silica and largely crystalline hafnia", "design": {"dopant": "Ge", "codopant": "Pr", "share": 25}, "added_cations_1e14_per_cm2": {"Ge": 5.44, "Pr": 1.81}, "method": "Learned potentials made this structure. NEP89 quenched the two films, and PET-MAD relaxed them, and then, with every mass set to 25 u, melted the middle of the stack at 5000 K, held it at 3200 K for 4.5 ps, cooled it to 1400 K in 9 ps and then to 100 K, and relaxed it. r²SCAN in our DFT code at 500 eV (PAW, Γ point, dipole correction) then relaxed it for up to 12 steps, towards 0.12 eV/Å. Atoms tagged 0 stayed where the potentials put them, and those tagged 2 moved as one body. The undoped stacks' and crystalline oxides' values were calculated beforehand in our DFT code, with the same PAW files. A threshold shift is the vacuum step of a blank, which is the same stack with a layer of HfO₂, less this stack's. The learned potential is poor for open 4f shells, so it melted La in place of Pr, and only the DFT relaxation tells the two apart. There Pr is trivalent, with its 4f electrons held in the core, so their levels are left out of the gap.", "check_against_measurements": "This method missed its check: for six elements, differences between mean shifts were 0.32 V off, where 0.25 was allowed and predicting no change gives 0.44. That supports a large change's direction, and not its size. The other quantities are unchecked. No measured shift was compared for Ge. No measured shift was compared for Pr.", "limits": "There is no silicon channel, gate metal or fixed charge, and the layer was put at the interface by hand. The potentials have no explicit long-range electrostatics. PET-MAD's energies favour large dipoles more than r²SCAN's do, so it probably exaggerates differences between layers. The slab's free faces can set its gap. The melt's height is fixed by an assumed volume for each oxide, which the added thickness mostly repeats.", "note": "This is one small glass. Its step scatters from glass to glass by 0.6 to 1.2 V, depending on the layer, so only the mean of many is a prediction. A state's shares are as our DFT code divides it among the atoms, and another division would give other shares.", "caution": "Some of these results are doubtful; see the notes after them.", "zero_of_the_shifts": "The blank only adds HfO₂ to HfO₂, which should shift nothing, yet its vacuum step lies 0.26 ± 0.05 V from that of the stack with no layer, for an unknown cause. So the zero of these shifts is unsure by about that much, and those from the blank were mostly more negative than the measured ones. This layer's mean shift is negative from the blank and positive from the stack with no layer, so the calculation doesn't show which way it moves a threshold.", "threshold_shift_of_all_cells_V": {"mean": -0.194, "standard_error": 0.071, "cells": 126, "mean_from_the_stack_with_no_layer": 0.079}, "r2SCAN": {"vacuum_step_hafnia_less_silica_eV": -1.726, "slab_gap_eV": 4.046, "highest_filled_state_shares": {"O": 0.96, "Si": 0.0, "Hf": 0.03, "Pr": 0.0, "Ge": 0.0}, "lowest_empty_state_shares": {"O": 0.39, "Si": 0.0, "Hf": 0.58, "Pr": 0.0, "Ge": 0.03}, "threshold_shift_V": 0.155, "largest_force_left_eV_per_angstrom": 0.118, "dopants": {"Ge": {"effective_coordination_number": 4.0, "oxygen_bond_angstrom": 1.764, "share_of_its_oxygens_on_Si": 0.32, "share_of_its_oxygens_on_Hf": 0.64}, "Pr": {"effective_coordination_number": 5.37, "oxygen_bond_angstrom": 2.418, "share_of_its_oxygens_on_Si": 0.46, "share_of_its_oxygens_on_Hf": 0.77}}, "Si_O_Si_bridges": 41, "oxygens_on_one_Si": 14, "O_O_bonds": 0}, "structure_from_the_learned_potentials": {"cell_angstrom": [10.5, 10.5, 29.0], "elements": "O Si Si O O Si Si O O Si O O O O O O Si Si O O O O O Si O O O O O Si O O Si Si Si O O O O O Si O Si O O Si O Si O O O O O O Si Si Si O Si O Si O O O O O Si Si Si O O O O O O O Hf O O Hf Hf O Hf O Hf O O Hf O O O Hf O O Hf O Hf O O Hf O O O O Hf O O O Hf Hf O O O Hf O Hf O Hf O O O Hf O Hf O Hf O O O Hf O O Hf O O Hf O Hf O O O Hf O O O O Pr Ge O Ge O O O Ge O O O Ge O Ge O O O Ge Pr O O", "tags": "01110110100100100000110011110000010110001101001101000110001101001101100012212112121121211212222111121122221221122221211121122112121112212211212211111111111111111111111", "positions_angstrom": [[3.617, 1.126, 7.254], [1.415, 1.215, 10.615], [8.078, 0.89, 11.942], [8.278, 0.842, 10.319], [2.63, 7.328, 5.428], [7.069, 5.818, 11.427], [3.854, 2.943, 13.807], [6.095, 4.151, 5.665], [6.473, 6.671, 12.667], [1.507, 3.139, 6.05], [9.418, 0.23, 5.882], [2.189, 8.297, 9.907], [2.141, 4.634, 5.812], [0.182, 6.115, 5.874], [5.97, 2.834, 10.039], [10.441, 2.784, 5.718], [6.279, 2.517, 5.855], [1.749, 6.162, 6.204], [7.219, 9.412, 6.733], [8.988, 1.961, 7.804], [1.701, 9.463, 14.641], [4.837, 3.528, 15.002], [2.459, 2.173, 5.154], [8.832, 9.543, 6.834], [7.074, 4.28, 11.872], [4.898, 8.167, 11.144], [10.178, 8.158, 10.391], [1.432, 7.767, 12.325], [9.32, 8.074, 6.438], [2.61, 7.685, 8.523], [4.846, 8.746, 6.194], [6.202, 2.205, 7.454], [6.778, 5.261, 6.655], [1.089, 8.643, 11.039], [9.443, 6.507, 6.81], [0.199, 1.367, 9.59], [5.4, 8.633, 13.806], [1.699, 2.822, 7.645], [9.465, 6.393, 8.441], [7.808, 2.2, 5.403], [10.14, 5.11, 14.534], [5.962, 6.03, 10.248], [3.26, 8.761, 5.971], [0.493, 5.601, 10.461], [5.09, 1.649, 5.138], [9.194, 1.832, 6.18], [2.75, 1.608, 9.749], [5.086, 7.52, 12.649], [9.324, 9.931, 8.333], [8.487, 6.296, 10.909], [3.969, 6.852, 8.837], [2.619, 8.9, 7.449], [6.53, 4.688, 8.155], [8.72, 5.866, 14.521], [6.067, 3.044, 11.639], [3.077, 2.262, 8.281], [6.088, 8.315, 7.101], [6.265, 6.781, 6.61], [9.817, 6.588, 10.025], [2.516, 3.817, 13.719], [3.602, 1.123, 5.624], [6.763, 1.76, 12.285], [8.343, 5.433, 6.31], [1.749, 6.509, 7.811], [7.677, 9.954, 12.598], [5.137, 2.296, 17.601], [5.746, 3.326, 8.532], [9.277, 0.903, 9.03], [5.208, 7.369, 9.758], [5.972, 8.356, 8.733], [3.092, 10.142, 5.121], [4.138, 3.494, 8.382], [10.309, 4.133, 13.199], [0.326, 7.941, 21.856], [0.375, 9.692, 23.81], [0.893, 6.141, 14.433], [1.74, 9.691, 22.336], [6.562, 4.015, 19.39], [6.396, 6.868, 16.052], [6.989, 2.684, 22.354], [2.844, 9.408, 18.483], [5.578, 0.939, 21.866], [7.643, 10.362, 18.549], [0.997, 0.748, 17.275], [9.581, 4.435, 23.446], [9.523, 10.148, 19.105], [8.433, 9.688, 23.876], [0.467, 4.294, 19.687], [9.381, 1.473, 12.685], [8.101, 4.434, 22.067], [6.575, 1.434, 19.418], [6.989, 6.185, 22.354], [3.176, 9.689, 23.87], [8.435, 6.188, 23.876], [1.74, 2.69, 22.333], [1.61, 7.794, 18.063], [2.794, 6.142, 18.388], [4.093, 3.051, 20.225], [7.541, 4.073, 17.159], [6.992, 9.686, 22.349], [4.267, 9.626, 19.959], [1.427, 9.615, 20.081], [5.619, 2.684, 23.826], [5.574, 4.434, 21.868], [1.739, 6.191, 22.336], [2.855, 7.941, 22.052], [10.172, 4.2, 15.836], [8.104, 7.936, 22.062], [9.579, 7.937, 23.446], [5.592, 8.047, 19.723], [6.901, 6.504, 20.036], [5.575, 7.93, 21.867], [8.434, 2.684, 23.879], [9.581, 0.937, 23.445], [5.62, 6.182, 23.826], [2.2, 7.624, 14.263], [0.324, 4.439, 21.854], [4.584, 1.182, 19.898], [6.96, 9.496, 20.31], [3.528, 7.399, 15.68], [0.376, 2.69, 23.811], [2.347, 0.572, 15.503], [7.879, 1.378, 17.29], [4.322, 4.438, 23.448], [5.619, 9.686, 23.817], [7.748, 5.604, 18.379], [1.423, 2.644, 20.326], [2.858, 0.938, 22.05], [1.329, 2.328, 11.817], [4.323, 7.937, 23.448], [4.247, 6.032, 19.964], [1.565, 6.041, 20.117], [0.716, 0.969, 19.34], [2.854, 4.443, 22.052], [0.375, 6.188, 23.812], [5.118, 8.456, 16.269], [0.329, 0.944, 21.854], [4.324, 0.937, 23.446], [4.182, 7.792, 18.182], [9.356, 5.453, 19.451], [8.106, 0.936, 22.059], [0.698, 2.878, 16.795], [3.177, 2.689, 23.862], [3.177, 6.191, 23.867], [2.826, 0.937, 18.98], [8.382, 8.512, 14.715], [10.283, 7.886, 19.493], [6.862, 2.648, 17.938], [2.675, 2.609, 16.474], [4.203, 3.44, 16.625], [4.622, 3.236, 12.352], [3.721, 6.744, 13.012], [3.634, 10.007, 16.715], [8.076, 7.055, 15.627], [3.538, 1.379, 14.11], [10.194, 2.696, 18.549], [0.683, 1.82, 14.824], [0.248, 2.41, 13.238], [6.459, 8.82, 17.971], [7.015, 9.463, 14.138], [1.286, 10.245, 11.285], [4.195, 4.889, 17.569], [6.3, 10.054, 15.591], [5.022, 4.487, 20.093], [2.02, 5.168, 11.984], [1.475, 4.585, 17.942], [8.784, 6.982, 17.268]]}, "structure_after_r2SCAN": {"cell_angstrom": [10.5, 10.5, 29.0], "elements": "O Si Si O O Si Si O O Si O O O O O O Si Si O O O O O Si O O O O O Si O O Si Si Si O O O O O Si O Si O O Si O Si O O O O O O Si Si Si O Si O Si O O O O O Si Si Si O O O O O O O Hf O O Hf Hf O Hf O Hf O O Hf O O O Hf O O Hf O Hf O O Hf O O O O Hf O O O Hf Hf O O O Hf O Hf O Hf O O O Hf O Hf O Hf O O O Hf O O Hf O O Hf O Hf O O O Hf O O O O Pr Ge O Ge O O O Ge O O O Ge O Ge O O O Ge Pr O O", "tags": "01110110100100100000110011110000010110001101001101000110001101001101100012212112121121211212222111121122221221122221211121122112121112212211212211111111111111111111111", "positions_angstrom": [[3.617, 1.126, 7.254], [1.463, 1.2, 10.604], [8.109, 0.982, 11.892], [8.301, 0.949, 10.283], [2.63, 7.328, 5.428], [7.125, 5.851, 11.397], [3.942, 3.075, 13.706], [6.095, 4.151, 5.665], [6.536, 6.692, 12.65], [1.507, 3.139, 6.05], [9.418, 0.23, 5.882], [2.231, 8.296, 9.92], [2.141, 4.634, 5.812], [0.182, 6.115, 5.874], [6.018, 2.834, 10.021], [10.441, 2.784, 5.718], [6.279, 2.517, 5.855], [1.749, 6.162, 6.204], [7.219, 9.412, 6.733], [8.988, 1.961, 7.804], [1.933, 9.498, 14.579], [4.991, 3.682, 14.836], [2.459, 2.173, 5.154], [8.832, 9.543, 6.834], [7.167, 4.312, 11.819], [4.908, 8.163, 11.149], [10.238, 8.176, 10.411], [1.532, 7.76, 12.344], [9.32, 8.074, 6.438], [2.61, 7.685, 8.523], [4.846, 8.746, 6.194], [6.202, 2.205, 7.454], [6.778, 5.261, 6.655], [1.149, 8.645, 11.065], [9.443, 6.507, 6.81], [0.253, 1.304, 9.567], [5.488, 8.661, 13.797], [1.699, 2.822, 7.645], [9.465, 6.393, 8.441], [7.808, 2.2, 5.403], [10.217, 5.184, 14.425], [5.988, 6.047, 10.24], [3.26, 8.761, 5.971], [0.534, 5.629, 10.422], [5.09, 1.649, 5.138], [9.194, 1.832, 6.18], [2.793, 1.583, 9.739], [5.161, 7.54, 12.646], [9.324, 9.931, 8.333], [8.525, 6.364, 10.893], [3.969, 6.852, 8.837], [2.619, 8.9, 7.449], [6.53, 4.688, 8.155], [8.825, 5.986, 14.384], [6.123, 3.106, 11.601], [3.077, 2.262, 8.281], [6.088, 8.315, 7.101], [6.265, 6.781, 6.61], [9.858, 6.615, 10.01], [2.574, 3.898, 13.676], [3.602, 1.123, 5.624], [6.793, 1.83, 12.294], [8.343, 5.433, 6.31], [1.749, 6.509, 7.811], [7.702, 10.005, 12.439], [5.444, 2.432, 17.433], [5.746, 3.326, 8.532], [9.309, 0.911, 9.01], [5.213, 7.373, 9.751], [5.972, 8.356, 8.733], [3.092, 10.142, 5.121], [4.138, 3.494, 8.382], [10.396, 4.219, 13.085], [0.653, 8.228, 21.625], [0.701, 9.979, 23.58], [0.996, 6.187, 14.394], [2.067, 9.977, 22.105], [6.847, 4.279, 19.179], [6.636, 6.994, 16.083], [7.316, 2.97, 22.123], [3.109, 9.688, 18.345], [5.905, 1.225, 21.635], [7.975, 10.59, 18.322], [1.281, 0.913, 17.148], [9.908, 4.721, 23.215], [9.831, 10.382, 18.931], [8.76, 9.975, 23.645], [0.791, 4.597, 19.443], [9.402, 1.541, 12.678], [8.427, 4.72, 21.836], [6.975, 1.704, 19.216], [7.316, 6.471, 22.123], [3.503, 9.975, 23.639], [8.762, 6.475, 23.645], [2.067, 2.976, 22.102], [1.867, 8.109, 17.846], [3.1, 6.418, 18.006], [4.423, 3.285, 20.068], [7.816, 4.296, 16.961], [7.319, 9.972, 22.118], [4.59, 9.918, 19.774], [1.73, 9.882, 19.919], [5.946, 2.971, 23.595], [5.9, 4.72, 21.637], [2.066, 6.477, 22.104], [3.182, 8.228, 21.821], [10.246, 4.25, 15.7], [8.431, 8.222, 21.831], [9.906, 8.223, 23.215], [5.896, 8.318, 19.532], [7.22, 6.778, 19.827], [5.902, 8.216, 21.636], [8.761, 2.97, 23.648], [9.908, 1.224, 23.214], [5.947, 6.469, 23.596], [2.337, 7.634, 14.316], [0.651, 4.726, 21.623], [4.932, 1.453, 19.647], [7.276, 9.771, 20.083], [3.619, 7.331, 15.836], [0.703, 2.976, 23.58], [2.512, 0.683, 15.358], [8.175, 1.575, 17.022], [4.649, 4.724, 23.217], [5.946, 9.973, 23.586], [8.012, 5.84, 18.181], [1.751, 2.952, 20.1], [3.184, 1.225, 21.819], [1.37, 2.349, 11.764], [4.649, 8.224, 23.217], [4.556, 6.303, 19.696], [1.882, 6.321, 19.836], [1.016, 1.24, 19.214], [3.18, 4.729, 21.821], [0.702, 6.475, 23.581], [5.311, 8.605, 16.175], [0.655, 1.23, 21.623], [4.651, 1.223, 23.215], [4.454, 8.084, 18.053], [9.657, 5.72, 19.222], [8.433, 1.223, 21.828], [0.937, 3.057, 16.628], [3.504, 2.976, 23.632], [3.504, 6.478, 23.636], [3.13, 1.208, 18.806], [8.499, 8.648, 14.545], [10.596, 8.119, 19.274], [7.187, 2.851, 17.715], [2.92, 2.736, 16.332], [4.447, 3.56, 16.488], [4.662, 3.388, 12.238], [3.814, 6.773, 13.082], [3.867, 10.153, 16.514], [8.276, 7.216, 15.5], [3.683, 1.495, 13.968], [10.476, 2.924, 18.39], [0.822, 1.903, 14.719], [0.294, 2.483, 13.16], [6.719, 9.077, 17.758], [7.109, 9.578, 14.007], [1.353, 10.245, 11.314], [4.488, 4.978, 17.482], [6.429, 10.23, 15.433], [5.296, 4.749, 19.848], [2.085, 5.292, 11.96], [1.721, 4.852, 17.642], [9.104, 7.218, 17.07]]}, "notes_on_the_results": {"known_limit": "Where our DFT code holds a lanthanide's 4f shell in the core, it uses pslibrary's PAW files with an added f projector. That projector was set by agreement with VASP, so a repeat in VASP isn't wholly independent. "}, "run_times": ["melt and quench of 2 cells with the learned potential PET-MAD, 64 runs (167 atoms): 2,354 to 7,652 s each on 4 vCPUs (AMD EPYC, Intel Xeon).", "r²SCAN relaxation in our DFT code, 128 runs (167 atoms): 115 to 1,089 s each on 16 vCPUs (AMD EPYC, Intel Xeon).", "HSE06 single point in our DFT code, 4 runs (167 atoms): 449 to 905 s each on 16 vCPUs (AMD EPYC, Intel Xeon)."]}